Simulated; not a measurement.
{"formula": "Nb4CuSi", "space_group": "P4/mcc", "property": "surface energy and work function", "of": {"face": "(0 0 1)", "termination": "half a plane of CuSi, with 4 Nb at 1.26 Å beneath it as cut"}, "method": {"name": "r²SCAN on a slab", "program": "dft", "known_error": "In our r²SCAN tests, work functions were 0.2 eV too low on average and up to 0.7 (37 faces of 16 crystals), and five elements' mean surface energies within 21% of measurement; compounds' are untested."}, "notes": ["The surface stress is rough: in our test on one face of a metal, it went from 0.8 to 1.9 N/m with the mesh and the thickness.", "The cut leaves half of one plane on each side, and a face that ends in a whole plane can have very different values.", "The slab is bare and stoichiometric. A learned potential (PET-OMat) chose its cut and starting positions, from which r²SCAN relaxed it. A reconstruction may have been missed, and no other thickness was tried."], "values": {"surface_energy_J_per_m2": 2.54, "work_function_eV": 4.45, "tensile_surface_stress_averaged_over_directions_N_per_m": 2.6, "outer_atoms_move_out_from_slab_middle_A": {"Cu": 0.02, "Si": -0.13}}, "structure": {"cell": {"a": 6.21, "c": 5.029}, "sites": [["Nb", "8m", 0.1591, 0.3417, 0], ["Cu", "2a", 0, 0, 0.25], ["Si", "2c", 0.5, 0.5, 0.25]], "relaxed_in": "r²SCAN", "starting_structure": "a calculated one from the Materials Project", "slab": {"atoms": 72, "thickness_A": 15.1, "surface_cell": {"a": 6.21, "b": 12.42, "gamma": 90.0}}}, "ground_state": {"method": "r²SCAN", "program": "dft", "energy_above_hull_meV_per_atom": 52, "magnetic_order": "none"}, "notes_on_the_results": {"notes": ["The cut breaks 31.1 Nb–Nb (2.98 to 3.20 Å), 10.4 Nb–Cu (2.66 Å), 10.4 Nb–Si (2.65 Å), 2.6 Cu–Cu (2.51 Å) and 2.6 Si–Si (2.51 Å) bonds per nm², for the two new faces together.", "Another cut of this face gives 2.57 J/m², as the mean of its two sides.", "Another cut of this face gives 2.55 J/m², as the mean of its two sides."]}, "run_times": {"this_property": ["The learned potential PET-OMat, first guess at the structure, which DFT may not use (12 atoms): 7 s on 4 vCPUs (Intel Xeon).", "The learned potential PET-OMat, screening and relaxations of candidate slabs, 4 runs (at most 112 atoms): from 38 s (1 face) to 2.5 min (13 faces) on 16 vCPUs, summing to 4.7 min.", "r²SCAN relaxation in a fixed cell, 5 runs (cell with vacuum): from 41 s (36 atoms, 36 k-points, 5 steps) to 3.2 min (72 atoms, 18 k-points, 8 steps) on 16 vCPUs (AMD EPYC), summing to 6.7 min.", "r²SCAN single point, 6 runs: from 27 s (24 atoms, 585 k-points) to 2.4 min (72 atoms, 45 k-points, cell with vacuum) on 16 vCPUs (AMD EPYC), summing to 5.8 min.", "r²SCAN single point, 2 runs (12 atoms): 32 s (1,089 k-points) and 47 s (1,053 k-points) on 4 vCPUs.", "r²SCAN single point, 2 runs: 28 s (12 atoms, 1,155 k-points) and 29 s (24 atoms, 605 k-points) on 16 vCPUs.", "r²SCAN single point (36 atoms, 81 k-points, cell with vacuum): 4 s on one H100 GPU.", "r²SCAN relaxation in a fixed cell (36 atoms, 36 k-points, cell with vacuum, 6 steps): 37 s on 16 vCPUs (Intel Xeon).", "Together these used 5.1 vCPU-hours and 4 s of an H100.", "These runs were for 6 cuts of its faces together."]}}